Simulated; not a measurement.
{"formula": "TlBaMnCl5", "space_group": "C2/c", "property": "orbital make-up of the electronic states", "method": {"name": "r²SCAN+U+rVV10 (U = 1.7 eV on Mn), with Löwdin's projections of the states", "program": "our DFT code", "known_error": "In our tests on eleven compounds of Cr to Ni, VASP's U, which acts on other orbitals than our DFT code's, gave the d states 1 to 9 points more of the valence edge, in one made the lowest empty state another band's, and moved the d states' centre up by up to 0.4 eV and the anion's p down by up to 0.6 in the five where those were compared, while another choice of orbitals often changes a share by 10 to 60% of itself."}, "notes": ["Our DFT code projects the states on free atoms' orbitals, made orthogonal by Löwdin's method, and our own script averages over energy, so counts and shares are approximate.", "A shell's centre is the mean energy of the middle 80% of its filled states, over all its element's atoms, and its marks are the means around their 10% and 90% points. Its count includes its share of the bonds, so a formally empty shell has one too.", "The U lowers the filled states of the shell that it acts on and raises the empty ones, so these figures depend on its size.", "The shares of the highest filled and the lowest empty state are means over any states that are degenerate with them. Those within 0.3 eV can differ, since a flatter band nearby can outweigh that state.", "The rest of the states lies in shells that aren't named, such as most elements' outer s, or in no orbital, as between the atoms. Most metals' empty p shells aren't projected on, so their neighbours' counts and shares take in part of that weight.", "The empty d shell of Ba is projected on for the shares, and not for the counts.", "The d shell of Ba is wide enough to take in part of the neighbours' states, so its weight in the filled states can be too high.", "These states are calculated without spin–orbit coupling, which would split Ba 5p and Tl 6p.", "The remaining notes are on the crystal's structure and ground state.", "In our tests on five chlorides and bromides, the gap in r²SCAN with a U was up to 1.5 eV too narrow.", "With spin–orbit coupling a gap in r²SCAN+U+rVV10 is usually too narrow, so it needn't be nearer the real one than the gap without.", "r²SCAN+U+rVV10 can choose the wrong magnetic order, or give one to a crystal that really has none."], "caution": "The crystal's structure or ground state is in some doubt; see the notes after the results.", "structure": {"cell": {"a": 8.999, "b": 12.685, "c": 9.956, "beta": 109.08}, "sites": [["Tl", "4e", 0, 0.3605, 0.25], ["Ba", "4a", 0, 0, 0], ["Mn", "4e", 0, 0.6808, 0.25], ["Cl", "4e", 0, 0.1244, 0.25], ["Cl", "8f", 0.1435, 0.2052, 0.6486], ["Cl", "8f", 0.1559, 0.4243, 0.9429]], "relaxed_in": "r²SCAN+U+rVV10 (U = 1.7 eV on Mn)", "starting_structure": "a calculated one from the Alexandria database"}, "values": {"filled_shells": {"Tl 6s": {"electrons_per_atom": 2.0, "centre_eV": -2.89, "lower_mark_eV": -4.1, "upper_mark_eV": -0.3}, "Tl 6p": {"electrons_per_atom": 0.7, "centre_eV": null, "lower_mark_eV": null, "upper_mark_eV": -1.2}, "Ba 5p": {"electrons_per_atom": 6.0, "centre_eV": -10.94, "lower_mark_eV": -11.5, "upper_mark_eV": -10.5}, "Mn 3d": {"electrons_per_atom": 5.2, "centre_eV": -2.39, "lower_mark_eV": -3.5, "upper_mark_eV": -0.4}, "Cl 3p": {"electrons_per_atom": 5.7, "centre_eV": -1.66, "lower_mark_eV": -3.2, "upper_mark_eV": -0.6}}, "shares_within_0.3_eV_of_the_valence_band_top_percent": {"Cl 3p": 61, "Mn 3d": 20, "Tl 6s": 16, "Ba 5d": 1, "the rest": 2}, "shares_within_0.3_eV_of_the_conduction_band_bottom_percent": {"Tl 6p": 54, "Mn 3d": 25, "Ba 5d": 5, "Cl 3p": 4, "the rest": 12}, "shares_of_the_highest_filled_state_percent": {"Cl 3p": 59, "Mn 3d": 22, "Tl 6s": 16, "Ba 5d": 2, "the rest": 1}, "shares_of_the_lowest_empty_state_percent": {"Tl 6p": 71, "Ba 5d": 4, "Cl 3p": 4, "Mn 3d": 2, "Tl 6s": 1, "the rest": 19}}, "ground_state": {"method": "r²SCAN+U+rVV10", "program": "our DFT code", "energy_above_hull_meV_per_atom": 138, "magnetic_order": "antiferromagnetic", "kind_of_order_is_decided_in_this_method": false}, "notes_on_the_results": {"notes": ["Part of Tl 6p lies far down, among the s bands, which pull its lower mark down to −14.1 eV, and can pull its centre too, which comes out at −4.48 eV, so neither is given as a value.", "Energies are from the valence-band top, and states are counted down to −12 eV, or −17 for Tl 6s, Tl 6p, Ba 5p and Cl 3p. A shell may have gaps between its marks, so its centre is a mean and needn't be a level. Weight in a distant band can pull a mark far out, and the centre too.", "The highest energy at which Ba 5p holds most of the states is −10.50 eV, and the next band begins 1.00 eV above that.", "The remaining notes are on the crystal's structure and ground state.", "The magnetic order is undecided, since the lowest states are too close to rank with confidence.", "The gap depends on the order: in r²SCAN+U+rVV10 and on the same k-points, another state, with a net moment of 5.0 μB per formula unit, has a gap that is 0.06 eV narrower."]}, "run_times": {"this_property": ["Our DFT code, r²SCAN+U+rVV10 single point with density of states, 2 runs (16 atoms, 48 k-points, 384-point k-mesh for the density of states, spin-polarised): 5.0 to 5.7 min each on 16 vCPUs (Intel Xeon).", "Of these, the runs added for the analysis of the shells (methods run: r²SCAN+U+rVV10) used 91 vCPU-minutes.", "Of these, the runs added for the analysis of the band edges (methods run: r²SCAN+U+rVV10) used 79 vCPU-minutes.", "A calculation may also rest on runs that weren't added for it."]}}